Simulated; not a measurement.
{"formula": "Fr2NiSe2", "space_group": "Immm", "property": "spin–orbit splittings at the band edges", "method": {"name": "r²SCAN with spin–orbit coupling", "program": "dft", "known_error": "In our tests on 11 semiconductors with no atom heavier than tellurium, r²SCAN's split-off energies were typically 5% under the measured ones (in Carrier and Wei, arXiv:cond-mat/0403409), while its gaps are usually too narrow, and its spin splittings have had only one test against measurement (Sakano et al., arXiv:1205.3005)."}, "notes": ["The bands, and so the gap, were made self-consistent with spin–orbit coupling, with no atom moved.", "The crystal has an inversion, which with time reversal keeps every level twofold, so no band's spins are split.", "Coordinates of k are in the reciprocal axes of the conventional cell.", "The remaining notes are on the crystal's structure and ground state.", "Nearly all the compounds of Fr from which the hull is built are copies of like elements' compounds, so a missing competing phase is likelier than usual."], "caution": "The crystal's structure or ground state is in some doubt; see the notes after the results.", "values": {"r²SCAN_gap_without_the_coupling_eV": 0.73, "r²SCAN_gap_with_the_coupling_eV": 0.72, "valence_top_at": "Γ", "conduction_bottom_at": "near k = (0.27, 0.52, 0.01)", "valence_spin_splitting_meV": 0, "valence_spin_splitting_coefficient_α_eV_Å": 0, "conduction_spin_splitting_meV": 0, "conduction_spin_splitting_coefficient_α_eV_Å": 0}, "structure": {"cell": {"a": 3.701, "b": 7.819, "c": 10.903}, "sites": [["Fr", "4i", 0, 0, 0.3084], ["Ni", "2b", 0, 0.5, 0.5], ["Se", "4g", 0, 0.1939, 0]], "relaxed_in": "r²SCAN+rVV10", "starting_structure": "a guess, made by putting other elements into a structure that a learned potential had relaxed, and scaling its cell"}, "ground_state": {"method": "r²SCAN+rVV10", "program": "dft", "energy_above_hull_meV_per_atom": 45, "magnetic_order": "none"}, "notes_on_the_results": {"notes": ["Without the coupling, neither edge is a threefold level that lies clear of the other bands, so no split-off energy is given.", "The remaining notes are on the crystal's structure and ground state.", "Another structure of this formula, one built by analogy with a form of Cs₂MnSe₂, in space group C2/m, lies 8 meV per atom below the crystal.", "At its size, the gap in r²SCAN+rVV10 is typically 20 to 40% too narrow, by our tests, and can be under half the real one."]}, "run_times": {"this_property": ["r²SCAN single point, 2 runs (5 atoms): 5 s (72 k-points) and 28 s (288 k-points) on 4 vCPUs (Intel Xeon).", "r²SCAN single point with band energies, 2 runs (5 atoms, 135 k-points): 19 s (bands at 35 k-points) and 46 s (bands at 149 k-points) on 4 vCPUs (Intel Xeon).", "r²SCAN+SOC single point with band energies (5 atoms, 96 k-points, with a search for the band edges over many further k-points): 1.7 min on 16 vCPUs (Intel Xeon).", "Together these used 34 vCPU-minutes."]}}